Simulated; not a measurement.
{"step": "Sc(Me-amd)Cp2* → Sc(CH3NC(CH3)NCH2)Cp2* + H*", "covered_by": "H*, 14 in the cell, or 6.9 a nm²", "abbreviations": {"Me-amd": "N,N'-dimethylacetamidinate, C4H9N2", "Cp": "cyclopentadienyl, C5H5"}, "face": "Al₃Sc(111)", "about": "Part of a network of reactions for the thermal atomic layer deposition of Al3Sc on itself. The slab was cut from the crystal at rev-vdW-DF2's lattice (a = 4.094 Å), and is 7.3 Å thick, with its lowest 50% of atoms held and Al and Sc outermost. In rev-vdW-DF2 it had the lowest surface energy of 9 endings of 5 low-index faces that aren't polar, each in its smallest cell, at chemical potentials midway between those of the film's equilibria with its two neighbouring solids. In rev-vdW-DF2's tests of this slab with Cl, CO and an adatom, a finer k-mesh than the energies' moved an energy of adsorption by up to 0.03 eV (2.3%), a wider cell (where the site was the same) by 0.04 eV (2.8%), and more held layers by 0.11 eV (7.6%), where the percentages are of those energies' mean size.", "method": "Plane-wave PAW DFT in our DFT code. rev-vdW-DF2 made the structures and vibrations, from starts that learned potentials proposed, and r²SCAN+rVV10, optB88-vdW and RPBE are single points on those structures. optB88-vdW is close kin to rev-vdW-DF2, so their agreement shows little. RPBE has no dispersion, so it binds large fragments too weakly, to the slab and to each other. A star marks what is adsorbed. Energies are electronic, with no zero-point energy unless they say so. PET-MAD ran with D3 dispersion. The slab is Al84Sc28, with its lowest 56 atoms held, in a cell of 2.03 nm² by 27.5 Å, with a dipole correction. Its k-mesh is 2×2 shifted for structures and 2×2 shifted for energies, which are extrapolated from a Gaussian smearing of 0.2 eV. Each energy had a search for lower electronic states. rev-vdW-DF2's also tested for a magnet, and the other methods have spin only where it found one. In a bond or a structure the slab's atoms are marked (s) and the layer's (l), and z is from the slab's highest atom under the layer alone. Atoms count as bonded within 1.22 times the sum of their covalent radii plus 0.1 Å, and hollows of different stacking aren't told apart. Wavenumbers are with the slab held still, so by the reduced mass the stretch of a bond to one of its atoms is too low, by up to about half where that atom is much the lighter. The layer is held still too, so the stretch of a heavy atom's bond to one of its light atoms can be several times too low. The layer's copies are spectators, and whatever the equation names is added to them. Every structure has that same count, which stay whole on the slab but are arranged anew, and its energy is taken against the layer alone, as its own search arranged it, which needn't be the lowest way. What is added can squeeze the spectators into the rest of a small cell, which can cost more than on a wide face at this coverage. Only a metal atom that is added, bare or in a complex, may bond to spectators, and not if one of its ligands is their like. Any other bond to one counts as another species, and so as another step. Whether such a layer would form, or last at a process's temperature, isn't tested here. Each reactant and product is at its lowest found, in a cell of its own with the whole layer. But Sc(Me-amd)Cp2* was sought by landing the free molecule, so a lower form may lie behind a barrier. A path may pass through such a form, and the values still count from the given one.", "the_layer_alone_in_rev-vdW-DF2": {"copies_by_their_bonds": {"H to 2 Al and 1 Sc": 14}}, "search": "The learned potential PET-MAD began 18 scans and 40 guesses with the bonds half made, tried tops in 64 further arrangements of the spectators, and refined the lowest. A further search put DFT's top on the clean face among the spectators. DFT tried only the lowest few paths, and a lower one may exist. Moves between sites, of the spectators too, are taken to be faster than the step.", "known_errors": ["Against 15 barriers of small molecules on Ru, Rh, Ir and NiAl, derived from measurements (three are those of functionals that match molecular beams, one of them RPBE), the mean absolute error was 0.41 eV (46% of the mean size) in rev-vdW-DF2, 0.50 (55%) in r²SCAN+rVV10, 0.35 (39%) in optB88-vdW and 0.16 (18%) in RPBE. On average rev-vdW-DF2 put the 7 from the gas 0.56 eV (77%) too low, the 5 splittings on the surface 0.29 eV (31%) too low and the 3 recombinations 0.28 eV (22%) too high. In rev-vdW-DF2, 29 differences between them of over 0.2 eV (0.87 on average) were 58% off, and 86% had the right sign. So rev-vdW-DF2 missed our pass mark (0.2 eV and 25%, with differences under 50% off and 85% right in sign). RPBE met it. Trends between faces are barely tested. No measured case had a halogen, a precursor or a large ligand, or was on Mo or a silicide.", "In all 26 whole reactions that were checked against tabulated enthalpies (of metal halides, carbonyls and RuO₄), all four methods put the way from the gaseous precursor to the film too far uphill, by a mean 1.6 to 1.9 eV a molecule (47% to 57% of the mean size). Their spread doesn't show this error, and how it's shared among the steps is unknown.", "That check is of clean faces. Among spectators only two values were checked, water's binding among O on Ru and CO's barrier to burning among O on Rh (with 0.44 of a layer, against the measured 0.5), and the mean absolute error was 0.18 eV (20% of the mean size) in rev-vdW-DF2, 0.33 (37%) in r²SCAN+rVV10, 0.18 (21%) in optB88-vdW and 0.27 (30%) in RPBE. These are too few for a pass.", "A lower arrangement may exist. A fragment that is no step's reactant has seldom had such a start.", "Of 161 random states and tops on covered faces, a search twice as long from another seed found one lower by over 0.1 eV for 29 (18%), by 1.12 eV at most, and only a higher one for 25. It found one for 1 of the 2 that had none.", "In 14 random cases with no spin in the narrower cells, VASP's r²SCAN+rVV10 gave the saddles' heights over their two ends within 0.008 eV of this program's on average (1.0% of their mean size), and 0.04 eV at worst."], "outcome": "The top is a saddle that was converged on DFT's forces, with a negative curvature along its mode. DFT relaxations from its two sides gave the structures before and after it. Those could stop at 0.05 eV/Å, so either may be a shelf and no true minimum.", "top_above_the_reactants_eV": {"covered": {"rev-vdW-DF2": 1.34, "r²SCAN+rVV10": 1.48, "optB88-vdW": 1.36, "RPBE": 1.45, "range": "0.14 eV, 10% of their mean size (0.14 eV without RPBE)"}, "clean": {"rev-vdW-DF2": 1.26, "r²SCAN+rVV10": 1.34, "optB88-vdW": 1.22, "RPBE": 1.27}}, "top_above_the_free_molecule_eV": {"covered": {"rev-vdW-DF2": 0.42, "r²SCAN+rVV10": 0.54, "optB88-vdW": 0.27, "RPBE": 1.78, "range": "1.51 eV, 201% of their mean size (0.27 eV without RPBE)", "signs": "agree"}, "clean": {"rev-vdW-DF2": 0.01, "r²SCAN+rVV10": 0.04, "optB88-vdW": -0.1, "RPBE": 1.41}}, "rise_of_the_top_from_the_clean_face_eV": {"rev-vdW-DF2": 0.41, "r²SCAN+rVV10": 0.5, "optB88-vdW": 0.37, "RPBE": 0.38, "range": "0.13 eV, 31% of their mean size (0.13 eV without RPBE)", "signs": "agree"}, "rates": {"about": "By transition-state theory, at kT/h over the highest in free energy of the top and the two sides, with no tunnelling, diffusion or count of equivalent paths. Where two fragments meet, a constant is per site, and is to be multiplied by both coverages. The adsorbate's atoms vibrate harmonically on a rigid slab, with imaginary modes and those under 50 cm⁻¹ raised to that, which understates the entropy of what is loosely bound. They leave out the layer's own vibrations and the entropy of its arrangements. The products apart have no energy here, so no rise to them is counted.", "°C": [200, 300, 400], "forward": {"rev-vdW-DF2_zero_point_change_to_the_top_eV": -0.17, "rev-vdW-DF2_prefactor_over_the_top_at_300_°C_per_s": "5.0e+11", "log10_rate_constant_per_s": {"rev-vdW-DF2": [-0.8, 1.4, 3.0], "r²SCAN+rVV10": [-2.3, 0.2, 1.9], "optB88-vdW": [-1.1, 1.2, 2.8], "RPBE": [-2.0, 0.4, 2.1], "range": [1.5, 1.2, 1.1], "range_without_RPBE": [1.5, 1.2, 1.1]}}, "from_the_gas": {"about": "Of an ideal gas that is trapped at every collision, and then either leaves or takes this step, on 15 sites a nm². It assumes a free way to where the path begins, which may be a ready hole in the layer, so the real chance may be orders of magnitude lower.", "collisions_per_site_and_s_at_10_Pa": [5000.0, 4500.0, 4200.0], "log10_chance_per_collision_if_the_way_in_is_free": {"rev-vdW-DF2": [-10.3, -9.7, -9.1], "r²SCAN+rVV10": [-11.7, -10.8, -10.1], "optB88-vdW": [-8.7, -8.4, -8.0], "RPBE": [-24.9, -21.7, -19.4], "range": [16.2, 13.3, 11.4], "range_without_RPBE": [3.0, 2.4, 2.1]}}}, "in_rev-vdW-DF2": {"apart": {"Sc(Me-amd)Cp2*": "C to 1 Sc", "H*": "H to 2 Al and 1 Sc"}, "along_the_path": {"before": {"eV_against_the_top_on_the_structures_mesh": -1.15, "parting_C2–H3_Å": 1.11, "bonded": "C to 1 Sc"}, "top": {"eV_against_the_top_on_the_structures_mesh": 0.0, "parting_C2–H3_Å": 2.09, "bonded": "H to 1 Al and 1 Sc"}, "after": {"eV_against_the_top_on_the_structures_mesh": -0.01, "parting_C2–H3_Å": 2.43, "bonded": "H to 1 Al and 1 Sc"}}, "at_the_top": {"bonds_to_the_slab_Å": {"H3–Al(s)": [1.77], "H3–Sc(s)": [2.06]}, "own_bonds_Å": {"Sc1–N6": 2.27, "C2–N6": 1.33, "Sc1–C7": 2.69, "N6–C7": 1.38, "C7–C8": 1.49, "Sc1–N12": 2.21, "C7–N12": 1.32, "N12–C13": 1.45, "Sc1–C17": 2.48, "Sc1–C19": 2.51, "C17–C19": 1.42, "Sc1–C21": 2.52, "C19–C21": 1.42, "Sc1–C23": 2.48, "C21–C23": 1.41, "Sc1–C25": 2.46, "C17–C25": 1.42, "C23–C25": 1.43, "Sc1–C27": 2.47, "Sc1–C29": 2.48, "C27–C29": 1.42, "Sc1–C31": 2.5, "C29–C31": 1.42, "Sc1–C33": 2.5, "C31–C33": 1.42, "Sc1–C35": 2.48, "C27–C35": 1.42, "C33–C35": 1.42}, "bader_charge_e": -0.5, "bader_charges_e": {"Sc1": 1.77, "C2": 0.49, "N6": -1.25, "C7": 0.96, "C8": -0.0, "N12": -1.18, "C13": 0.36, "C17": -0.13, "C19": -0.15, "C21": -0.12, "C23": -0.16, "C25": -0.23, "C27": -0.16, "C29": -0.14, "C31": -0.15, "C33": -0.12, "C35": -0.14}, "work_function_eV": {"the_layer_alone": 4.2, "with_it": 3.4}, "wavenumbers_cm-1": "57i 19 23 30 39 49 50 67 74 92 98 116 128 137 160 204 212 221 233 247 266 281 299 329 342 356 369 393 502 545 567 600 605 608 612 621 683 767 772 773 776 783 791 813 830 833 834 834 870 876 880 910 946 950 982 995 1003 1005 1010 1037 1049 1050 1054 1072 1095 1101 1118 1123 1125 1153 1233 1248 1283 1350 1350 1354 1358 1362 1366 1397 1409 1413 1420 1422 1428 1432 1443 1444 1479 1532 2888 2903 2936 2939 2947 2998 3010 3050 3111 3119 3120 3122 3123 3127 3136 3141 3143 3151", "to_the_nearest_spectators_Å": ["H3–H(l) 2.57", "H11–H(l) 2.81", "C25–H(l) 2.99"], "structure_Å": "Sc1 0.00 0.00 5.01; C2 0.05 2.94 3.24; H3 0.03 2.46 1.21; H4 -1.04 3.04 3.17; H5 0.66 3.84 3.07; N6 0.54 1.85 3.81; C7 1.88 1.65 4.03; C8 2.91 2.68 3.65; H9 3.92 2.28 3.70; H10 2.84 3.55 4.33; H11 2.73 3.06 2.63; N12 2.12 0.52 4.65; C13 3.45 0.05 4.93; H14 3.40 -0.95 5.39; H15 4.06 -0.04 4.01; H16 4.00 0.71 5.62; C17 0.64 -1.72 3.34; H18 1.63 -1.66 2.90; C19 0.28 -2.45 4.50; H20 0.94 -3.07 5.10; C21 -1.11 -2.25 4.73; H22 -1.69 -2.69 5.54; C23 -1.61 -1.39 3.73; H24 -2.64 -1.04 3.62; C25 -0.53 -1.07 2.86; H26 -0.56 -0.31 2.06; C27 -0.46 -0.40 7.40; H28 -0.31 -1.40 7.80; C29 -1.67 0.09 6.84; H30 -2.60 -0.47 6.73; C31 -1.46 1.43 6.44; H32 -2.18 2.08 5.97; C33 -0.12 1.77 6.77; H34 0.36 2.73 6.58; C35 0.49 0.64 7.36; H36 1.52 0.58 7.71; Sc(s) 0.25 4.09 -0.04; Al(s) -0.26 1.28 -0.08; H(l) -1.53 4.48 0.92; H(l) 2.94 0.82 0.94; H(l) -0.16 -3.29 0.90"}}, "notes": ["In RPBE the reactant lies above the free molecule at this structure, so barriers and rates from that state mean little there."], "run_times": ["a search for a fragment's layers with the learned potential PET-MAD (160 atoms): 3,886 s on 16 vCPUs (AMD EPYC).", "anneals by molecular dynamics, and relaxations with a learned potential, and not DFT (126 atoms): 134 s on one shared H100.", "relaxations with a learned potential, and not DFT (126 atoms): 1 s on one shared H100.", "rev-vdW-DF2 relaxation of a slab in our DFT code, 5 runs (126 atoms): 63 to 118 s each on 16 vCPUs (AMD EPYC, Intel Xeon).", "rev-vdW-DF2 single point on a slab in our DFT code, with a search for lower electronic states, 4 runs (126 to 162 atoms): 46 to 450 s each on 16 vCPUs (AMD EPYC, Intel Xeon).", "a search for a fragment's poses with the learned potential PET-MAD (148 atoms): 2,035 s on 16 vCPUs (AMD EPYC).", "a search for a step's saddles with the learned potential PET-MAD, 3 runs (148 to 162 atoms): 943 to 1,645 s each on 16 vCPUs (AMD EPYC).", "a search for a fragment's poses among spectators with the learned potential PET-MAD (162 atoms): 736 s on 16 vCPUs (AMD EPYC).", "rev-vdW-DF2 search for a saddle and its ends in our DFT code, with the learned potential PET-MAD choosing the steps, 3 runs (162 atoms): 1,563 to 3,319 s each on 16 vCPUs (AMD EPYC, Intel Xeon).", "r²SCAN+rVV10 single point on a slab in our DFT code, with a search for lower electronic states, 2 runs (126 to 162 atoms): 131 to 152 s each on 16 vCPUs (AMD EPYC).", "optB88-vdW single point on a slab in our DFT code, with a search for lower electronic states, 2 runs (126 to 162 atoms): 50 to 89 s each on 16 vCPUs (Intel Xeon).", "RPBE single point on a slab in our DFT code, with a search for lower electronic states, 2 runs (126 to 162 atoms): 40 to 46 s each on 16 vCPUs (AMD EPYC).", "rev-vdW-DF2 force constants of an adsorbate by finite differences in our DFT code, 6 runs (162 atoms): 886 to 1,228 s each on 16 vCPUs (AMD EPYC)."]}